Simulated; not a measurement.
{"case": "B in place of Si at the interface of ZrSi₂(010) on Si(001)", "method": "The results below are calculated by density functional theory, and not measured. Each follows the name of its functional. The learned potential PET-MAD relaxed 229 starting structures. From its lowest and displacements of the best, r²SCAN in our DFT code (PAW, 500 eV, Gaussian smearing of 0.1 eV) relaxed 25 to 0.02 eV/Å on a shifted 3×3 k-mesh, and gave the listed sites' values on 6×6. The slab has a dipole correction. Its two ends are held, at the distance that PET-MAD's relaxation or else the clean cell gave, unless r²SCAN's stress across it was over 0.3 GPa and so reset that. HSE06, also in our DFT code, ran on the whole cell at r²SCAN's structures. Its value is its difference from r²SCAN on 4×4, added to r²SCAN's. Taking that on 3×3 instead moves the energies and shifts that are given by up to 0.02 eV. Band edges are the bulk crystal's in the same functional, placed in the cell by the potential at its atoms. For the lower density, only each region's lowest site, and any undistorted rival of a distorted one, were relaxed again by r²SCAN in a wider cell, with spin where they had it and values on 2×2. The meshes leave a change of under about 0.03 eV between the densities unresolved. A site has spin only where a moment is given. Nothing has spin–orbit coupling.", "check_against_measurements": "This method failed its check against measurements: r²SCAN missed 14 segregation and partition energies at silicides and germanides by 0.46 eV (root mean square), against 0.28 eV for guessing zero, though nearly all of those rest on one study each and about half weren't at equilibrium. Its shifts at the lowest site missed 22 measured changes in the effective barrier, mostly at unknown densities of dopant, by 0.26 eV, against 0.29 eV for guessing no change, and had the right sign for only 11 of the 15 that were 0.1 eV or more. No measurement tested the segregation energy from the semiconductor's interior, which site is lowest, the barriers themselves, or any value in HSE06 or at the lower density.", "numerical_checks": "In 24 cases at contacts, r²SCAN single points in VASP came within 0.08 eV of our DFT code's for one segregation energy each and any shift, and a finer k-mesh moved those by up to 0.04 eV. A longer search found no lower site for that energy but for a form of Se in Si that only a dense sheet can take. A slab thinner by a fifth moved four dopants' energies at one contact by up to 0.07 eV from the semiconductor's interior and 0.13 eV from the metal's.", "limits": "This is one ordered interface at 0 K, with one dopant atom in each cell. It has no steps, dislocations, vacancies, clusters or second phases, which can dominate a real sample, and nothing tests whether so much of the dopant would dissolve.", "interface": "Calculated figures here are r²SCAN's, unless another method is named. ZrSi₂ (C49, space group Cmcm, with a = 3.69, b = 14.86 and c = 3.67 Å before straining) is laid with its (010) face on Si(001), and its [1 0 0] direction along the semiconductor's [1 1 0]. The semiconductor has r²SCAN's own lattice, and the contact is strained to fit it, by +4.4% along that direction and +5.0% across it. That leaves it under a mean tension of 7.8 GPa, which a relaxed film lacks. That stress lowers a dopant's energy inside the contact by about 0.24 eV for each 5 Å³ that it adds, and does the opposite for one that shrinks the crystal. This orientation was picked because it fits a small cell, and needn't be the one in which a real film grows. The Si ends in a plane of 4 Si, with 2 bonds between those atoms. The next plane has 4 Zr, and the one over it 4 Si. The bonds from the semiconductor to the contact, up to 1.2 times the sum of the covalent radii, are 12 Si–Zr of 2.77 to 3.00 Å. The slab has 30 Å of the semiconductor under 15 Å of the contact. The contact's far face is held on the strained crystal's sites, and is bare. Hydrogen closes every bond of the semiconductor's far face. The learned potential PET-MAD searched over where each crystal ends and how the two lie, with single atoms of Zr and Si added or removed, and r²SCAN relaxed 10 of its lowest structures. The lowest of those was taken. Short anneals with that potential then found no lower arrangement of the same atoms. The search may have missed a lower structure, and kept only abrupt ones, so any mixing or further reaction of the two crystals is left out. The structure wasn't compared with a measured one.", "definitions": "The segregation energy is that of the cell with B on the lowest site found at the interface, less that with it on the lowest found in one side's interior, both in place of Si. It is negative where the dopant prefers the interface, which reaches from about 3.8 Å under the boundary to 4.7 Å over it. The boundary is the height at which Si, below, meets ZrSi₂. The energies in sites count from that lowest site at the interface. Every cell is neutral and has one dopant, so in an interior too the dopants form a sheet. Its carriers can pass to the other side, 1 to 2 nm away, so that reference isn't a bulk crystal's at a set Fermi level. The shift is the doped cell's barrier for electrons less the clean cell's, from the electrostatic potential at the deep atoms of each side, so that it includes any band bending in the first 1 to 2 nm. The barrier for holes changes by as much the other way. A barrier lies between the Fermi level and a band edge of bulk Si, and is negative where the Fermi level is in that band. B was also tried in place of Zr or as an interstitial, with DFT only where the potential put that near the lowest. Sites that replace different atoms are compared at the chemical potentials that the crystals Si and ZrSi₂ set.", "warnings": ["In r²SCAN the fit leaves ZrSi₂ under a mean tension of 7.8 GPa, which can move a misfitting dopant's energy there by tenths of an eV from a relaxed film's.", "Some of these results are doubtful; see the notes after them."], "dopant_density_in_1e14_per_cm2": 1.69, "segregation_energy_eV": {"from the interior of Si": {"r2SCAN": -0.66, "HSE06": -0.86}, "from the interior of ZrSi₂": {"r2SCAN": -0.68, "HSE06": -0.79}}, "electron_barrier_shift_eV": {"r2SCAN": 0.32, "HSE06": 0.35}, "lowest_site_at_the_interface": {"relaxed_in": "r2SCAN", "place": "the second atomic layer of Si", "sort": "in place of Si", "height_over_the_boundary_A": -2.2, "neighbours": "4 Si at 2.10 to 2.12 Å and 1 Zr at 2.87 Å", "replaces_atom": 87}, "partition_energy_eV": {"inside ZrSi₂ less inside Si": {"r2SCAN": 0.02, "HSE06": -0.07}}, "barriers_eV": {"r2SCAN": {"clean": {"for electrons": 0.24, "for holes": 0.54}, "doped": {"for electrons": 0.56, "for holes": 0.22}}, "HSE06": {"clean": {"for electrons": 0.38, "for holes": 0.77}, "doped": {"for electrons": 0.73, "for holes": 0.42}}}, "at_a_lower_density_in_r2SCAN": {"dopant_density_in_1e14_per_cm2": 0.42, "segregation_energy_eV": {"from the interior of Si": -0.47, "from the interior of ZrSi₂": -0.75}, "electron_barrier_shift_eV": 0.08, "neighbours_at_the_interface": "4 Si at 2.09 Å and 1 Zr at 2.93 Å"}, "sites": [{"relaxed_in": "r2SCAN", "place": "the interior of Si", "sort": "in place of Si", "height_over_the_boundary_A": -15.8, "neighbours": "4 Si at 2.09 Å", "replaces_atom": 44, "counts_as_the_interface": false, "energy_eV": {"r2SCAN": 0.66, "HSE06": 0.86}, "raises_the_upper_ends_levels_against_the_lowers_by_eV": {"r2SCAN": -0.6}}, {"relaxed_in": "r2SCAN", "place": "the seventh atomic layer of Si", "sort": "in place of Si", "height_over_the_boundary_A": -9.0, "neighbours": "4 Si at 2.09 to 2.10 Å", "replaces_atom": 49, "counts_as_the_interface": false, "energy_eV": {"r2SCAN": 0.52}, "raises_the_upper_ends_levels_against_the_lowers_by_eV": {"r2SCAN": -0.56}}, {"relaxed_in": "r2SCAN", "place": "the third atomic layer of Si", "sort": "in place of Si", "height_over_the_boundary_A": -3.5, "neighbours": "4 Si at 2.07 to 2.12 Å", "replaces_atom": 86, "counts_as_the_interface": true, "energy_eV": {"r2SCAN": 0.2, "HSE06": 0.24}, "electron_barrier_shift_eV": {"r2SCAN": 0.48, "HSE06": 0.57}}, {"relaxed_in": "r2SCAN", "place": "the second atomic layer of Si", "sort": "in place of Si", "height_over_the_boundary_A": -2.2, "neighbours": "4 Si at 2.10 to 2.12 Å and 1 Zr at 2.87 Å", "replaces_atom": 87, "counts_as_the_interface": true, "energy_eV": {"r2SCAN": 0.0, "HSE06": 0.0}, "electron_barrier_shift_eV": {"r2SCAN": 0.32, "HSE06": 0.35}}, {"relaxed_in": "r2SCAN", "place": "the first atomic layer of Si", "sort": "in place of Si", "height_over_the_boundary_A": -1.1, "neighbours": "3 Si at 2.05 to 2.08 Å and 2 Zr at 2.62 Å", "replaces_atom": 88, "counts_as_the_interface": true, "energy_eV": {"r2SCAN": 0.06, "HSE06": 0.11}, "electron_barrier_shift_eV": {"r2SCAN": 0.24, "HSE06": 0.25}}, {"relaxed_in": "r2SCAN", "place": "the third atomic layer of ZrSi₂", "sort": "in place of Si", "height_over_the_boundary_A": 2.5, "neighbours": "2 Si at 2.11 to 2.12 Å and 6 Zr at 2.57 to 2.93 Å", "replaces_atom": 96, "moved_off_that_site_A": 0.4, "counts_as_the_interface": true, "energy_eV": {"r2SCAN": 0.66}, "electron_barrier_shift_eV": {"r2SCAN": 0.04}}, {"relaxed_in": "r2SCAN", "place": "the interior of ZrSi₂", "sort": "in place of Si", "height_over_the_boundary_A": 8.9, "neighbours": "2 Si at 2.13 to 2.14 Å and 6 Zr at 2.69 to 2.88 Å", "replaces_atom": 126, "counts_as_the_interface": false, "energy_eV": {"r2SCAN": 0.68, "HSE06": 0.79}}], "change_in_an_electrons_potential_energy": {"about": "In r²SCAN, with the dopant on that lowest site: the median over the other atoms in slices of 4 Å, against the deep atoms of Si.", "height_over_the_boundary_A": [-29, -26, -23, -19, -14, -10, -6, -2, 2, 6, 10, 14], "eV": [0.0, 0.0, 0.0, 0.0, 0.0, 0.0, 0.03, -0.11, -0.26, -0.3, -0.32, -0.32]}, "structures": {"about": "Cartesian positions in Å, both relaxed in r²SCAN. The doped one has the lowest site at the interface, and began from PET-MAD's relaxed structure. Atoms count from 1.", "cell": [[7.6993, 0.0, 0.0], [0.0, 7.6993, 0.0], [0.0, 0.0, 60.8054]], "boundary_z": 38.57, "held_atoms": [1, 2, 9, 10, 17, 18, 25, 26, 33, 34, 35, 36, 37, 38, 39, 40, 128, 129, 136, 137, 144, 145, 152, 153], "clean": ["Si 1.608 5.773 7.873", "Si 1.956 7.698 9.158", "Si 3.877 3.849 10.517", "Si 3.840 5.773 11.877", "Si 5.765 1.923 13.238", "Si 5.768 3.848 14.598", "Si 7.693 7.697 15.959", "Si 7.693 1.923 17.320", "Si 1.609 1.923 7.872", "Si 1.956 3.848 9.158", "Si 3.877 7.698 10.517", "Si 3.840 1.924 11.877", "Si 5.765 5.773 13.238", "Si 5.768 7.697 14.598", "Si 7.693 3.848 15.959", "Si 7.693 5.772 17.321", "Si 5.459 5.773 7.872", "Si 5.806 7.698 9.158", "Si 0.027 3.849 10.517", "Si 7.690 5.773 11.877", "Si 1.916 1.923 13.238", "Si 1.918 3.848 14.598", "Si 3.843 7.697 15.959", "Si 3.843 1.923 17.321", "Si 5.458 1.924 7.873", "Si 5.806 3.848 9.158", "Si 0.027 7.698 10.517", "Si 7.690 1.924 11.877", "Si 1.916 5.773 13.238", "Si 1.918 7.697 14.598", "Si 3.843 3.847 15.959", "Si 3.843 5.772 17.320", "H 0.135 5.773 7.671", "H 2.174 5.774 6.500", "H 2.177 1.924 6.500", "H 0.136 1.924 7.668", "H 6.028 5.773 6.500", "H 3.986 5.773 7.667", "H 3.985 1.924 7.669", "H 6.026 1.924 6.500", "Si 1.919 5.772 18.682", "Si 1.919 7.697 20.043", "Si 3.844 3.847 21.404", "Si 3.844 5.772 22.765", "Si 5.770 1.922 24.127", "Si 5.769 3.847 25.488", "Si 7.693 7.694 26.850", "Si 7.693 1.922 28.205", "Si 1.926 5.772 29.571", "Si 1.919 7.696 30.932", "Si 3.844 3.822 32.292", "Si 1.918 1.923 18.682", "Si 1.919 3.847 20.043", "Si 3.844 7.697 21.404", "Si 3.844 1.923 22.767", "Si 5.768 5.772 24.127", "Si 5.769 7.697 25.488", "Si 7.693 3.850 26.849", "Si 7.693 5.772 28.217", "Si 1.912 1.922 29.572", "Si 1.919 3.847 30.932", "Si 3.844 0.021 32.293", "Si 5.768 5.772 18.682", "Si 5.768 7.697 20.043", "Si 7.693 3.848 21.404", "Si 7.693 5.772 22.767", "Si 1.918 1.922 24.127", "Si 1.919 3.847 25.488", "Si 3.844 7.700 26.849", "Si 3.844 1.922 28.217", "Si 5.762 5.772 29.572", "Si 5.769 7.696 30.932", "Si 7.694 3.871 32.293", "Si 5.768 1.923 18.682", "Si 5.768 3.848 20.043", "Si 7.693 7.697 21.404", "Si 7.693 1.923 22.765", "Si 1.920 5.772 24.127", "Si 1.919 7.697 25.488", "Si 3.844 3.844 26.850", "Si 3.844 5.772 28.205", "Si 5.776 1.922 29.571", "Si 5.769 3.847 30.932", "Si 7.694 7.672 32.292", "Si 3.846 5.771 33.603", "Si 5.832 1.922 35.013", "Si 5.769 3.846 36.374", "Si 7.694 6.934 37.531", "Si 3.845 1.922 33.701", "Si 5.709 5.771 35.013", "Si 5.768 7.696 36.374", "Si 7.694 4.610 37.532", "Zr 1.920 3.845 39.361", "Si 7.693 1.921 39.808", "Zr 7.693 7.694 42.232", "Si 1.890 1.920 41.453", "Si 7.692 1.920 44.322", "Si 1.919 7.695 44.311", "Zr 1.919 7.695 39.361", "Zr 7.693 3.845 42.232", "Si 1.948 5.770 41.453", "Si 7.692 5.770 44.314", "Si 1.918 3.845 44.311", "Si 7.694 5.770 39.954", "Si 7.695 1.922 33.603", "Si 1.982 5.771 35.013", "Si 1.919 7.696 36.374", "Si 3.844 3.084 37.531", "Si 7.695 5.771 33.701", "Si 1.859 1.922 35.013", "Si 1.919 3.847 36.374", "Si 3.844 0.760 37.532", "Zr 5.769 7.695 39.361", "Si 3.844 5.770 39.808", "Zr 3.843 3.845 42.232", "Si 5.739 5.770 41.453", "Si 3.843 5.770 44.322", "Si 5.768 3.846 44.311", "Zr 5.769 3.845 39.361", "Zr 3.843 7.695 42.232", "Si 5.797 1.920 41.453", "Si 3.843 1.920 44.314", "Si 5.768 7.695 44.311", "Si 3.844 1.920 39.954", "Zr 5.767 1.920 46.422", "Si 3.842 7.695 47.153", "Zr 3.842 5.769 49.407", "Zr 5.765 7.694 53.574", "Si 3.841 5.769 54.305", "Si 5.767 7.694 48.698", "Si 3.841 7.695 51.519", "Si 5.766 5.769 51.524", "Zr 5.768 5.770 46.422", "Si 3.842 3.845 47.153", "Zr 3.842 1.920 49.408", "Zr 5.765 3.844 53.574", "Si 3.841 1.919 54.305", "Si 5.767 3.844 48.699", "Si 3.841 3.843 51.519", "Si 5.768 1.919 51.524", "Zr 1.918 1.920 46.422", "Si 7.692 7.694 47.153", "Zr 7.692 5.769 49.408", "Zr 1.916 7.694 53.574", "Si 7.690 5.769 54.305", "Si 1.917 7.694 48.699", "Si 7.690 7.693 51.519", "Si 1.918 5.769 51.524", "Zr 1.917 5.770 46.422", "Si 7.692 3.845 47.153", "Zr 7.692 1.920 49.407", "Zr 1.916 3.844 53.574", "Si 7.690 1.919 54.305", "Si 1.917 3.844 48.698", "Si 7.690 3.845 51.519", "Si 1.916 1.919 51.524"], "doped": ["Si 1.608 5.773 7.988", "Si 1.956 7.698 9.273", "Si 3.877 3.847 10.632", "Si 3.840 5.771 11.992", "Si 5.765 1.921 13.354", "Si 5.767 3.845 14.715", "Si 7.692 7.694 16.075", "Si 7.692 1.919 17.437", "Si 1.609 1.923 7.987", "Si 1.956 3.848 9.273", "Si 3.877 7.697 10.632", "Si 3.840 1.922 11.993", "Si 5.765 5.770 13.353", "Si 5.767 7.695 14.715", "Si 7.692 3.844 16.076", "Si 7.692 5.769 17.437", "Si 5.459 5.773 7.987", "Si 5.806 7.698 9.273", "Si 0.027 3.847 10.633", "Si 7.689 5.771 11.993", "Si 1.915 1.921 13.353", "Si 1.917 3.845 14.714", "Si 3.842 7.694 16.076", "Si 3.841 1.919 17.437", "Si 5.458 1.924 7.987", "Si 5.806 3.848 9.273", "Si 0.027 7.697 10.633", "Si 7.689 1.922 11.993", "Si 1.915 5.770 13.353", "Si 1.917 7.695 14.714", "Si 3.842 3.844 16.076", "Si 3.841 5.769 17.437", "H 0.135 5.773 7.786", "H 2.174 5.774 6.615", "H 2.177 1.924 6.615", "H 0.136 1.924 7.783", "H 6.028 5.773 6.615", "H 3.986 5.773 7.782", "H 3.985 1.924 7.784", "H 6.026 1.924 6.615", "Si 1.917 5.769 18.799", "Si 1.917 7.692 20.163", "Si 3.843 3.842 21.520", "Si 3.844 5.765 22.883", "Si 5.768 1.919 24.249", "Si 5.767 3.840 25.618", "Si 7.695 7.687 26.963", "Si 7.700 1.908 28.326", "Si 1.924 5.780 29.709", "Si 1.918 7.689 31.110", "Si 3.846 3.811 32.391", "Si 1.917 1.918 18.799", "Si 1.917 3.843 20.160", "Si 3.843 7.692 21.523", "Si 3.844 1.918 22.884", "Si 5.766 5.763 24.249", "Si 5.767 7.690 25.606", "Si 7.700 3.842 26.975", "Si 7.700 5.770 28.336", "Si 1.912 1.899 29.709", "Si 1.917 3.840 31.042", "Si 3.884 0.007 32.441", "Si 5.767 5.768 18.798", "Si 5.767 7.693 20.160", "Si 7.691 3.842 21.521", "Si 7.690 5.765 22.884", "Si 1.916 1.917 24.242", "Si 1.918 3.841 25.604", "Si 3.840 7.693 26.964", "Si 3.835 1.910 28.336", "Si 5.762 5.766 29.677", "Si 5.768 7.689 31.035", "Si 7.689 3.866 32.392", "Si 5.767 1.918 18.798", "Si 5.767 3.843 20.158", "Si 7.690 7.691 21.523", "Si 7.690 1.918 22.883", "Si 1.918 5.765 24.242", "Si 1.918 7.690 25.600", "Si 3.835 3.838 26.975", "Si 3.835 5.772 28.326", "Si 5.774 1.914 29.677", "Si 5.768 3.840 31.031", "Si 7.650 7.671 32.442", "Si 3.896 5.734 33.733", "Si 5.834 2.108 35.244", "B 5.769 3.837 36.460", "Si 7.682 6.829 37.531", "Si 3.902 1.932 33.821", "Si 5.700 5.567 35.243", "Si 5.768 7.686 36.404", "Si 7.544 4.485 37.377", "Zr 1.916 3.836 39.296", "Si 7.692 1.909 39.827", "Zr 7.692 7.685 42.222", "Si 1.905 1.916 41.423", "Si 7.690 1.914 44.304", "Si 1.916 7.687 44.297", "Zr 1.918 7.685 39.343", "Zr 7.692 3.831 42.221", "Si 1.928 5.757 41.425", "Si 7.692 5.761 44.302", "Si 1.917 3.837 44.298", "Si 7.694 5.750 39.872", "Si 7.639 1.942 33.733", "Si 1.969 5.769 35.044", "Si 1.917 7.686 36.421", "Si 3.991 3.188 37.378", "Si 7.633 5.745 33.822", "Si 1.866 1.905 35.044", "Si 1.919 3.836 36.377", "Si 3.853 0.843 37.529", "Zr 5.767 7.685 39.344", "Si 3.842 5.763 39.833", "Zr 3.841 3.840 42.221", "Si 5.759 5.762 41.433", "Si 3.843 5.760 44.304", "Si 5.766 3.837 44.298", "Zr 5.768 3.837 39.325", "Zr 3.842 7.687 42.222", "Si 5.776 1.910 41.431", "Si 3.841 1.913 44.302", "Si 5.767 7.687 44.298", "Si 3.840 1.923 39.872", "Zr 5.766 1.913 46.413", "Si 3.841 7.688 47.144", "Zr 3.841 5.764 49.405", "Zr 5.765 7.694 53.574", "Si 3.841 5.769 54.305", "Si 5.766 7.689 48.691", "Si 3.841 7.692 51.517", "Si 5.765 5.768 51.521", "Zr 5.767 5.763 46.413", "Si 3.841 3.838 47.144", "Zr 3.841 1.915 49.406", "Zr 5.765 3.844 53.574", "Si 3.841 1.919 54.305", "Si 5.766 3.839 48.691", "Si 3.841 3.840 51.517", "Si 5.766 1.918 51.521", "Zr 1.917 1.913 46.413", "Si 7.691 7.688 47.144", "Zr 7.691 5.764 49.407", "Zr 1.916 7.694 53.574", "Si 7.690 5.769 54.305", "Si 1.916 7.689 48.691", "Si 7.690 7.689 51.517", "Si 1.917 5.767 51.521", "Zr 1.916 5.763 46.413", "Si 7.691 3.839 47.144", "Zr 7.691 1.915 49.405", "Zr 1.916 3.844 53.574", "Si 7.690 1.919 54.305", "Si 1.916 3.839 48.692", "Si 7.691 3.842 51.518", "Si 1.915 1.919 51.521"]}, "notes_on_the_results": {"warnings": ["In r²SCAN a site about halfway to the interior of Si differs from the like site there by −0.15 eV, so that reference depends on its depth or its neighbours.", "In r²SCAN the segregation energy from Si changes by +0.19 eV at the lower density, so the main value isn't a lone dopant's."]}, "run_times": ["r²SCAN relaxation in our DFT code, 26 runs (156 to 157 atoms): 146 to 433 s each on 16 vCPUs (AMD EPYC, Intel Xeon).", "search of the dopant's sites with the learned potential PET-MAD (156 atoms): 429 s on 16 vCPUs (Intel Xeon).", "r²SCAN single point in our DFT code, 24 runs (2 to 156 atoms): 3 to 423 s each on 16 vCPUs (AMD EPYC).", "HSE06 single point in our DFT code, 12 runs (156 atoms): 195 to 383 s each on 32 vCPUs (AMD EPYC).", "r²SCAN relaxation in our DFT code, 4 runs (624 atoms): 844 to 1,235 s each on 60 vCPUs (Intel Xeon).", "r²SCAN single point in our DFT code, 4 runs (624 atoms): 408 to 582 s each on 32 vCPUs (AMD EPYC).", "run in our DFT code that needed a larger machine (624 atoms): 821 s on 60 vCPUs (Intel Xeon).", "r²SCAN band edges of a bulk crystal in our DFT code, 2 runs (2 atoms): 5 s each on 16 vCPUs (AMD EPYC).", "HSE06 band edges of a bulk crystal in our DFT code (2 atoms): 7 s on 16 vCPUs (AMD EPYC)."]}